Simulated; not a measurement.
{"material": "amorphous SiO₂/largely crystalline HfO₂ with an oxide layer of 50% Dy and 50% Gd", "family": "dipole layers between amorphous silica and largely crystalline hafnia", "design": {"dopant": "Dy", "codopant": "Gd", "share": 50}, "added_cations_1e14_per_cm2": {"Dy": 3.63, "Gd": 3.63}, "method": "Learned potentials made this structure. NEP89 quenched the two films, and PET-MAD relaxed them, and then, with every mass set to 25 u, melted the middle of the stack at 5000 K, held it at 3200 K for 4.5 ps, cooled it to 1400 K in 9 ps and then to 100 K, and relaxed it. r²SCAN in VASP at 420 eV (PAW, Γ point, dipole correction) then relaxed it for up to 12 steps, towards 0.12 eV/Å. Atoms tagged 0 stayed where the potentials put them, and those tagged 2 moved as one body. A threshold shift is the vacuum step of a blank, which is the same stack with a layer of HfO₂, less this stack's. The learned potential is poor for open 4f shells, so it melted Y in place of Dy, and only the DFT relaxation tells the two apart. There Dy is trivalent, with its 4f electrons held in the core, so their levels are left out of the gap. The learned potential is poor for open 4f shells, so it melted Y in place of Gd, and only the DFT relaxation tells the two apart. There Gd is trivalent, with its 4f electrons held in the core, so their levels are left out of the gap. Our DFT code has no PAW file of Eu, Gd or Yb with 4f in the core, so VASP calculated these cells. The undoped ones are our DFT code's.", "check_against_measurements": "This method missed its check: for six elements, differences between mean shifts were 0.32 V off, where 0.25 was allowed and predicting no change gives 0.44. That supports a large change's direction, and not its size. The other quantities are unchecked. Measured with Dy alone, in other stacks: about −0.25 V from a 1 nm cap, of which an unknown share reached the interface (Van Elshocht et al., Journal of Vacuum Science and Technology B 27, 209, 2009). Measured with Gd alone, in other stacks: about −0.35 V from a cap of unknown dose, though +0.11 V without the gate's silicon overlayer (Caraveo-Frescas et al., Applied Physics Letters, 2012).", "limits": "There is no silicon channel, gate metal or fixed charge, and the layer was put at the interface by hand. The potentials have no explicit long-range electrostatics. PET-MAD's energies favour large dipoles more than r²SCAN's do, so it probably exaggerates differences between layers. The slab's free faces can set its gap. The melt's height is fixed by an assumed volume for each oxide, which the added thickness mostly repeats.", "note": "This is one small glass. Its step scatters from glass to glass by 0.6 to 1.2 V, depending on the layer, so only the mean of many is a prediction. A state's shares are of its weight inside VASP's PAW spheres, and another division would give other shares.", "caution": "Some of these results are doubtful; see the notes after them.", "zero_of_the_shifts": "The blank only adds HfO₂ to HfO₂, which should shift nothing, yet its vacuum step lies 0.26 ± 0.05 V from that of the stack with no layer, for an unknown cause. So the zero of these shifts is unsure by about that much, and those from the blank were mostly more negative than the measured ones.", "threshold_shift_of_all_cells_V": {"mean": -0.397, "standard_error": 0.07, "cells": 128, "mean_from_the_stack_with_no_layer": -0.133}, "r2SCAN": {"vacuum_step_hafnia_less_silica_eV": -0.925, "slab_gap_eV": 4.169, "highest_filled_state_shares": {"Si": 0.01, "O": 0.91, "Hf": 0.04, "Gd": 0.04, "Dy": 0.01}, "lowest_empty_state_shares": {"Si": 0.0, "O": 0.14, "Hf": 0.86, "Gd": 0.0, "Dy": 0.0}, "threshold_shift_V": -0.448, "largest_force_left_eV_per_angstrom": 0.103, "dopants": {"Dy": {"effective_coordination_number": 5.28, "oxygen_bond_angstrom": 2.267, "share_of_its_oxygens_on_Si": 0.55, "share_of_its_oxygens_on_Hf": 0.5}, "Gd": {"effective_coordination_number": 5.56, "oxygen_bond_angstrom": 2.319, "share_of_its_oxygens_on_Si": 0.76, "share_of_its_oxygens_on_Hf": 0.35}}, "Si_O_Si_bridges": 38, "oxygens_on_one_Si": 20, "O_O_bonds": 0}, "structure_from_the_learned_potentials": {"cell_angstrom": [10.5, 10.5, 29.0], "elements": "Si Si Si O Si O Si O O O O Si Si Si Si O O Si O Si Si O O Si O Si O O Si O O Si O Si O Si Si O Si Si Si O O O O O O O O Si O O O O Si O O O O O O O O O O O O O O O O O O Hf Hf O O O O O O O O O Hf O O O O O O O O Hf O O O Hf O Hf O O Hf O Hf Hf Hf O O O Hf O O Hf Hf O O Hf O O Hf Hf O O O Hf Hf O O Hf Hf O Hf O O O O Hf Hf O O Hf O O Gd O Gd Gd O O O O O Dy Dy O Dy O O Dy O O O Gd", "tags": "10111100011101110101110110100110100001000111000001010100100100000101011121111211211122212221211122121122112222222211222211212111121121211212122111111111111111111111", "positions_angstrom": [[3.69, 5.7, 11.021], [4.583, 10.281, 6.07], [7.225, 6.723, 10.755], [4.508, 6.595, 12.102], [9.14, 8.446, 12.032], [8.466, 3.732, 10.009], [7.96, 3.932, 8.456], [3.571, 0.845, 5.312], [2.392, 4.998, 7.575], [1.727, 0.938, 12.18], [6.031, 6.868, 9.657], [1.944, 7.124, 15.464], [2.43, 1.911, 5.829], [3.1, 0.704, 11.396], [5.002, 2.829, 10.466], [2.924, 0.688, 9.746], [4.439, 0.126, 7.673], [1.902, 4.937, 13.315], [9.932, 1.533, 7.329], [8.139, 2.271, 10.757], [8.726, 3.852, 15.484], [7.087, 5.515, 11.788], [4.771, 2.489, 8.851], [6.637, 9.93, 15.628], [4.723, 4.413, 10.756], [3.667, 1.329, 8.475], [3.216, 6.37, 9.624], [2.744, 3.464, 5.401], [8.448, 7.494, 6.627], [9.581, 2.442, 15.372], [9.301, 7.067, 12.911], [3.612, 7.319, 6.358], [3.183, 4.226, 14.07], [7.721, 10.218, 5.889], [0.664, 5.128, 5.709], [2.115, 6.365, 8.406], [6.062, 6.389, 8.096], [8.934, 2.424, 12.127], [2.249, 4.91, 5.95], [8.604, 1.15, 8.182], [9.87, 1.815, 5.725], [4.055, 2.064, 11.514], [9.963, 8.366, 10.575], [8.631, 6.335, 9.968], [9.361, 3.34, 5.388], [0.924, 1.578, 5.26], [7.606, 2.42, 7.998], [9.434, 7.773, 7.905], [8.337, 8.736, 5.587], [9.839, 7.286, 9.381], [4.711, 6.505, 7.236], [6.516, 2.353, 10.876], [7.852, 10.403, 7.502], [8.0, 4.459, 14.091], [9.651, 4.77, 6.131], [9.295, 4.494, 7.704], [0.684, 6.426, 9.158], [6.132, 10.405, 5.544], [3.072, 6.178, 5.301], [6.202, 6.996, 14.192], [4.128, 8.732, 5.771], [7.008, 7.414, 7.321], [8.808, 6.131, 5.797], [6.715, 4.896, 8.086], [2.352, 7.602, 7.367], [9.432, 9.832, 12.719], [8.712, 0.802, 5.146], [2.338, 5.185, 11.756], [2.51, 1.845, 7.456], [8.718, 1.056, 9.807], [7.447, 8.2, 11.505], [0.542, 4.087, 13.236], [8.646, 1.678, 23.781], [3.359, 6.799, 19.709], [0.503, 8.813, 18.076], [7.532, 5.315, 19.259], [7.991, 9.184, 15.199], [8.616, 3.428, 21.826], [1.174, 0.813, 15.272], [5.112, 4.892, 15.797], [0.962, 8.664, 23.854], [4.444, 8.732, 20.253], [9.997, 7.003, 18.175], [4.176, 1.885, 16.097], [4.77, 5.166, 22.311], [8.65, 8.67, 23.79], [8.613, 10.417, 21.834], [0.761, 7.999, 16.171], [5.89, 3.419, 22.014], [3.4, 1.67, 23.793], [8.619, 6.928, 21.825], [4.497, 1.661, 20.066], [0.646, 6.922, 22.025], [3.326, 3.467, 19.723], [1.679, 3.175, 16.893], [9.882, 5.106, 20.188], [3.402, 8.661, 23.781], [7.36, 6.919, 23.407], [2.193, 5.176, 19.252], [10.026, 5.174, 22.312], [4.308, 10.462, 18.072], [5.426, 9.916, 14.514], [7.355, 3.423, 23.407], [3.367, 6.899, 21.833], [8.758, 6.831, 19.708], [2.973, 0.188, 19.596], [10.026, 8.669, 22.324], [3.361, 10.423, 21.836], [3.362, 3.41, 21.827], [3.4, 5.157, 23.787], [10.027, 1.671, 22.319], [0.959, 1.672, 23.849], [0.957, 5.172, 23.845], [7.358, 10.421, 23.415], [5.741, 8.908, 18.747], [9.859, 3.162, 18.096], [0.638, 3.421, 22.028], [2.111, 10.417, 23.424], [6.211, 8.667, 23.838], [0.64, 10.419, 22.041], [8.653, 3.446, 19.661], [6.384, 4.759, 17.66], [6.205, 5.17, 23.836], [5.953, 8.919, 16.764], [8.647, 5.178, 23.778], [0.326, 1.629, 16.938], [5.65, 1.611, 17.868], [7.456, 8.376, 19.563], [7.469, 3.65, 16.487], [2.11, 6.913, 23.418], [3.439, 3.72, 16.055], [2.445, 5.889, 16.446], [4.77, 1.671, 22.317], [2.091, 8.437, 19.237], [6.208, 1.676, 23.84], [9.398, 1.614, 20.234], [9.926, 8.77, 20.11], [4.778, 8.665, 22.314], [8.598, 10.342, 19.678], [5.885, 10.42, 22.03], [2.013, 1.912, 19.609], [2.11, 3.417, 23.416], [5.892, 6.916, 22.016], [4.531, 5.148, 20.272], [8.402, 7.048, 15.175], [7.069, 6.419, 16.802], [4.974, 7.09, 16.052], [5.731, 5.053, 13.495], [3.944, 9.92, 11.873], [6.746, 0.226, 19.011], [4.504, 3.587, 17.991], [3.179, 8.207, 15.29], [1.746, 0.048, 17.712], [0.544, 5.017, 17.709], [10.483, 1.176, 13.361], [6.727, 0.863, 16.373], [3.139, 10.472, 15.859], [1.619, 6.406, 14.032], [9.698, 10.445, 17.954], [5.349, 8.634, 12.746], [4.745, 7.045, 18.279], [6.897, 2.904, 18.842], [9.645, 5.138, 15.928], [9.221, 4.78, 12.262]]}, "structure_after_r2SCAN": {"cell_angstrom": [10.5, 10.5, 29.0], "elements": "Si Si Si O Si O Si O O O O Si Si Si Si O O Si O Si Si O O Si O Si O O Si O O Si O Si O Si Si O Si Si Si O O O O O O O O Si O O O O Si O O O O O O O O O O O O O O O O O O Hf Hf O O O O O O O O O Hf O O O O O O O O Hf O O O Hf O Hf O O Hf O Hf Hf Hf O O O Hf O O Hf Hf O O Hf O O Hf Hf O O O Hf Hf O O Hf Hf O Hf O O O O Hf Hf O O Hf O O Gd O Gd Gd O O O O O Dy Dy O Dy O O Dy O O O Gd", "tags": "10111100011101110101110110100110100001000111000001010100100100000101011121111211211122212221211122121122112222222211222211212111121121211212122111111111111111111111", "positions_angstrom": [[3.641, 5.656, 10.985], [4.583, 10.281, 6.07], [7.254, 6.725, 10.709], [4.403, 6.56, 12.087], [9.158, 8.441, 12.011], [8.47, 3.712, 10.003], [7.96, 3.932, 8.456], [3.571, 0.845, 5.312], [2.392, 4.998, 7.575], [1.837, 0.796, 12.243], [6.034, 6.89, 9.646], [1.704, 6.983, 15.254], [2.43, 1.911, 5.829], [3.158, 0.637, 11.368], [4.998, 2.807, 10.465], [2.893, 0.713, 9.734], [4.439, 0.126, 7.673], [1.843, 4.757, 13.155], [9.932, 1.533, 7.329], [8.128, 2.243, 10.739], [8.578, 3.707, 15.316], [7.065, 5.518, 11.719], [4.771, 2.489, 8.851], [6.45, 9.848, 15.448], [4.708, 4.389, 10.766], [3.667, 1.329, 8.475], [3.231, 6.375, 9.6], [2.744, 3.464, 5.401], [8.448, 7.494, 6.627], [9.443, 2.306, 15.258], [9.277, 7.057, 12.881], [3.612, 7.319, 6.358], [3.134, 4.112, 13.918], [7.721, 10.218, 5.889], [0.664, 5.128, 5.709], [2.115, 6.365, 8.406], [6.062, 6.389, 8.096], [8.92, 2.38, 12.095], [2.249, 4.91, 5.95], [8.604, 1.15, 8.182], [9.87, 1.815, 5.725], [4.083, 2.015, 11.517], [9.99, 8.342, 10.561], [8.648, 6.311, 9.932], [9.361, 3.34, 5.388], [0.924, 1.578, 5.26], [7.606, 2.42, 7.998], [9.434, 7.773, 7.905], [8.337, 8.736, 5.587], [9.856, 7.274, 9.368], [4.711, 6.505, 7.236], [6.513, 2.342, 10.853], [7.852, 10.403, 7.502], [7.874, 4.234, 13.895], [9.651, 4.77, 6.131], [9.295, 4.494, 7.704], [0.687, 6.405, 9.142], [6.132, 10.405, 5.544], [3.072, 6.178, 5.301], [6.18, 6.884, 14.091], [4.128, 8.732, 5.771], [7.008, 7.414, 7.321], [8.808, 6.131, 5.797], [6.715, 4.896, 8.086], [2.352, 7.602, 7.367], [9.474, 9.844, 12.645], [8.712, 0.802, 5.146], [2.267, 5.059, 11.604], [2.51, 1.845, 7.456], [8.713, 1.032, 9.795], [7.479, 8.204, 11.443], [0.539, 3.822, 13.103], [8.385, 1.544, 23.471], [3.146, 6.65, 19.421], [0.243, 8.668, 17.819], [7.245, 5.147, 19.137], [7.773, 9.187, 14.84], [8.355, 3.295, 21.516], [1.053, 0.77, 15.166], [4.937, 4.83, 15.681], [0.7, 8.53, 23.544], [4.133, 8.628, 19.964], [9.608, 6.926, 17.81], [3.98, 1.787, 15.905], [4.509, 5.032, 22.0], [8.388, 8.537, 23.48], [8.352, 10.284, 21.524], [0.435, 7.813, 15.879], [5.629, 3.286, 21.704], [3.139, 1.537, 23.483], [8.358, 6.795, 21.515], [4.252, 1.514, 19.753], [0.385, 6.789, 21.715], [3.049, 3.34, 19.433], [1.531, 3.099, 16.774], [9.644, 5.028, 19.866], [3.14, 8.528, 23.471], [7.099, 6.786, 23.097], [1.961, 5.032, 19.033], [9.765, 5.041, 22.002], [4.106, 10.287, 17.786], [5.12, 9.706, 14.463], [7.093, 3.29, 23.097], [3.106, 6.766, 21.523], [8.437, 6.698, 19.396], [2.766, 0.045, 19.314], [9.765, 8.536, 22.014], [3.099, 10.289, 21.526], [3.1, 3.277, 21.517], [3.138, 5.024, 23.477], [9.766, 1.538, 22.009], [0.698, 1.539, 23.539], [0.696, 5.038, 23.535], [7.096, 10.288, 23.105], [5.531, 8.804, 18.545], [9.671, 3.069, 17.877], [0.377, 3.288, 21.718], [1.85, 10.284, 23.114], [5.95, 8.534, 23.528], [0.378, 10.286, 21.731], [8.421, 3.325, 19.399], [6.168, 4.663, 17.472], [5.944, 5.037, 23.526], [5.982, 8.774, 16.628], [8.386, 5.045, 23.467], [0.178, 1.535, 16.819], [5.418, 1.499, 17.663], [7.208, 8.295, 19.428], [7.314, 3.595, 16.316], [1.848, 6.78, 23.107], [3.267, 3.619, 15.902], [2.21, 5.778, 16.266], [4.508, 1.538, 22.006], [1.816, 8.127, 18.875], [5.946, 1.543, 23.53], [9.166, 1.486, 19.948], [9.705, 8.641, 19.793], [4.516, 8.532, 22.004], [8.372, 10.223, 19.397], [5.624, 10.287, 21.72], [1.775, 1.756, 19.32], [1.849, 3.284, 23.105], [5.631, 6.782, 21.706], [4.294, 4.993, 19.979], [8.381, 7.068, 15.195], [6.954, 6.314, 16.729], [4.795, 7.057, 15.823], [5.69, 4.913, 13.389], [4.062, 9.845, 11.683], [6.518, 0.112, 18.776], [4.293, 3.461, 17.777], [2.901, 8.1, 15.134], [1.533, -0.138, 17.534], [0.316, 4.933, 17.522], [10.494, 1.194, 13.253], [6.496, 0.792, 16.154], [2.97, 10.359, 15.629], [1.47, 6.224, 13.823], [9.476, 10.327, 17.685], [5.389, 8.539, 12.619], [4.591, 6.927, 18.061], [6.688, 2.769, 18.59], [9.53, 4.992, 15.675], [9.215, 4.756, 12.212]]}, "notes_on_the_results": {"known_limit": "Where our DFT code holds a lanthanide's 4f shell in the core, it uses pslibrary's PAW files with an added f projector. That projector was set by agreement with VASP, so a repeat in VASP isn't wholly independent. "}, "run_times": ["melt and quench of 2 cells with the learned potential PET-MAD, 64 runs (164 atoms): 2,118 to 5,476 s each on 4 vCPUs (AMD EPYC, Intel Xeon).", "r²SCAN relaxation in VASP, 128 runs (164 atoms): 1,031 to 5,583 s each on 16 vCPUs (AMD EPYC, Intel Xeon).", "HSE06 single point in VASP, 4 runs (164 atoms): 1,487 to 2,239 s each on 16 vCPUs (AMD EPYC)."]}